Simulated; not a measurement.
{"material": "amorphous SiO₂", "defect": "H in place of O", "method": "These results are calculated by density functional theory, in the hybrid HSE06 unless a key names another functional. The film is modelled by 6 periodic cells, with no surface, which were chosen from 12 for a low energy, a wide gap and few dangling bonds. First the learned potential PET-MAD-S 1.6 quenched them from the melt at about 80 K/ps, with springs to keep hot anions from pairing. r²SCAN then aged each by keeping whichever of over 100 local disturbances lowered it, and r²SCAN+rVV10 relaxed it to zero stress. Plain r²SCAN then relaxed its atoms once more. Each site is a random O atom of a cell. The film only relaxes about the defect, and isn't melted or annealed with it, so an impurity that was there during growth may be bonded otherwise. Our plane-wave PAW DFT code relaxed each charge at fixed volume and spin, first in r²SCAN (500 eV) from distorted starts and from the neighbouring charges' structures, and then in HSE06 (450 eV) from the best of those, at the k-point (¼, ¼, ¼), with Γ too for the band edges. Spin–orbit coupling and zero-point motion are left out. Charged cells have Kumagai and Oba's correction, and vertical levels that of Gake et al., both in our own code, with the film's dielectric constants from perturbation theory in r²SCAN, at Γ in one to three of its cells.", "known_error": "In our tests, mostly on vacancies, H and main-group guests in oxides and nitrides, a site's thermodynamic level in HSE06 moved by 0.05 eV in VASP at the same structures (root mean square), by 0.2 in a cell four times as large, and by 0.2 with 60% more starts, which moved a mean of six sites by 0.1. Most hardly moved, and a few by 1 eV or more. Those starts moved HSE06's vertical levels by 0.4 eV, and formation energies in both HSE06 and r²SCAN by 0.2, apart from two sites in Si₃N₄. Where we compared them, HSE06's gaps of such cells lay from about 1.5 eV under measured ones (SiO₂ and AlN) to about 1 over (Nb₂O₅), so whether a level near an edge is in a real film's gap isn't settled.", "check_against_measurements": "In HSE06, eleven vertical levels in amorphous oxides were 0.9 eV from measured absorption, photoemission and detrapping energies (root mean square), which misses our bar of 0.6, though an absorption also has the attraction that these leave out. The error in a change was 1.2 eV, against 2.1 for predicting none. HSE06's thermodynamic levels in two silicate glasses failed against redox potentials in melts: under 80% of pairs were in order, and changes were worse than predicting none. A melt compensates each charge and these cells don't, and the errors follow the defect's charge, by about 1 eV for each unit.", "warnings": ["Some of these results are doubtful; see the notes after them."], "definitions": "A level is the Fermi level at which two relaxed charges are equal in energy, whatever barrier lies between them. A vertical level keeps the atoms of its first charge, and has no attraction between electron and hole. Each method's edges are its own highest filled and lowest empty levels of the same cell with nothing added. They can be tail states, and they and the film's own traps can lie on the miscoordinated atoms that a fast quench leaves. U is the level at which a charge gains an electron less that at which it loses one. It is given only at sites where every carrier is on or beside the defect, so its mean needn't be the difference of the mean levels. A carrier counts as spread if under about half of it lies in a sphere of 15 atoms' volume. So small a cell can't hold a shallow, hydrogen-like state. A state with no unpaired electron is spin-restricted. Each method has its own state of each charge, which is the lowest that it found, except that one with a spread carrier has to be 0.7 eV lower to count, and one with a carrier trapped elsewhere 0.5 eV. Charges that weren't tried can be lower, as the film itself can trap further carriers. A bond is any contact within 0.45 Å of the covalent radii's sum that no third atom bridges at over 80°. Formation energies have the Fermi level at the method's own valence edge, and exchange atoms with H₂ molecules and O₂ molecules. They leave out what the glass itself gained, where undoing the defect shows a gain. An atom's spin or share is that in its Voronoi cell.", "charges_tried": ["+1", "0", "−1"], "site": "4 of 6", "place_angstrom": [10.65, 7.32, 0.34], "bonds_of_the_O_that_was_there_in_r2scan": "Si at 1.61, Si at 1.62 Å", "the_host_cells_atoms_by_number_of_bonds_in_r2scan": {"O": {"2": 72}, "Si": {"4": 36}}, "structure_before_relaxing_made_from_the_r2scan_host": {"lattice_angstrom": [[11.41, 0.223, 0.147], [0.223, 12.046, -0.093], [0.147, -0.094, 12.041]], "positions_angstrom": {"O1": [6.45, 6.72, 9.76], "O2": [2.23, 5.91, 9.3], "O3": [4.02, 2.93, 5.45], "O4": [10.4, 8.56, 7.47], "O5": [5.74, 7.65, 3.22], "O6": [7.11, 5.96, 4.76], "O7": [0.32, 7.21, 5.34], "O8": [8.82, 6.35, 10.98], "O9": [1.37, 2.46, 5.57], "O10": [2.19, 7.84, 0.59], "O11": [10.82, 7.59, 9.81], "O12": [8.54, 3.82, 3.38], "O13": [9.56, 9.75, 0.67], "O14": [0.62, 6.13, 2.06], "O15": [2.11, 3.49, 10.1], "O16": [2.99, 0.72, 0.73], "O17": [9.32, 1.79, 11.4], "O18": [7.53, 3.39, 10.34], "O19": [2.1, 5.39, -0.1], "O20": [8.38, 8.29, 9.2], "O21": [4.98, 0.57, 4.84], "O22": [0.73, 9.84, 1.33], "O23": [10.17, 10.09, 9.67], "O24": [11.16, 5.97, 7.54], "O25": [3.62, 11.52, 2.97], "O26": [10.0, 3.88, 6.52], "O27": [7.49, 8.54, 4.92], "O28": [10.43, 8.42, 2.69], "O29": [8.2, 3.86, 0.78], "O30": [3.13, 5.92, 2.19], "O31": [2.86, -0.24, 10.22], "O32": [2.95, 11.1, 7.57], "O33": [11.42, 5.29, 10.76], "O34": [8.27, 2.16, 5.46], "O35": [7.47, 8.48, 11.68], "O36": [3.11, 10.21, 0.08], "O37": [9.35, 5.94, 2.15], "O38": [6.85, 1.59, 12.06], "O39": [8.44, 2.44, 8.03], "O40": [0.8, 11.22, 8.96], "O41": [5.89, 10.27, 3.75], "O42": [2.76, 7.3, 4.4], "O43": [5.35, 11.64, 11.32], "O44": [9.19, 6.81, 5.99], "O45": [11.1, 11.71, 11.49], "O46": [2.26, 4.69, 4.49], "O47": [6.73, 4.58, 8.16], "O48": [2.59, 4.38, 7.09], "O49": [1.54, 11.88, 5.49], "O50": [7.61, 9.15, 2.22], "O51": [5.39, 0.44, 1.81], "O52": [3.8, 2.08, 2.99], "O53": [6.28, 2.6, 3.87], "O54": [11.81, 1.99, 10.95], "O55": [10.29, 11.2, 2.79], "O56": [11.46, 3.49, 8.66], "O57": [3.84, 10.42, 5.31], "O58": [6.74, 5.4, 2.25], "O59": [1.11, 9.35, 10.81], "O60": [11.14, 1.33, 4.03], "O61": [2.44, 7.03, 6.97], "O62": [10.72, 1.42, 1.46], "O63": [1.68, 9.3, 5.96], "O64": [4.7, 5.42, 4.09], "O65": [1.8, 1.4, 8.53], "O66": [9.22, 4.8, 8.84], "O67": [4.54, 5.96, 8.07], "O68": [8.6, 1.27, 3.06], "O69": [7.46, 11.13, 0.4], "O70": [6.77, 7.05, 7.12], "O71": [10.57, 1.37, 6.57], "Si72": [7.89, 2.45, 3.93], "Si73": [8.23, 4.77, 2.11], "Si74": [3.82, 0.72, 2.11], "Si75": [6.12, 0.23, 0.39], "Si76": [1.97, 6.35, 1.17], "Si77": [8.0, 2.65, 11.69], "Si78": [2.95, 5.78, 7.85], "Si79": [3.76, 11.54, 11.54], "Si80": [0.41, 1.15, 5.37], "Si81": [2.25, 11.88, 8.77], "Si82": [7.95, 3.77, 8.85], "Si83": [1.83, 7.72, 5.65], "Si84": [2.46, 10.69, 6.08], "Si85": [10.61, 7.2, 6.61], "Si86": [1.05, 2.46, 9.49], "Si87": [10.56, 6.99, 1.92], "Si88": [4.66, 11.19, 4.19], "Si89": [10.52, 4.55, 7.9], "Si90": [2.54, 3.59, 5.66], "Si91": [7.95, 9.63, 0.71], "Si92": [9.93, 8.66, 9.0], "Si93": [10.43, 6.55, 10.97], "Si94": [10.15, 0.79, 2.86], "Si95": [11.5, 10.68, 10.33], "Si96": [10.6, 9.87, 1.92], "Si97": [6.05, 6.09, 3.54], "Si98": [10.74, 1.23, 11.89], "Si99": [1.75, 9.32, 0.18], "Si100": [3.17, 5.84, 3.8], "Si101": [6.7, 8.92, 3.54], "Si102": [7.73, 7.46, 10.43], "Si103": [1.66, 4.98, 10.49], "Si104": [4.8, 2.09, 4.31], "Si105": [9.32, 2.41, 6.65], "Si106": [7.63, 7.13, 5.74], "Si107": [6.13, 6.09, 8.27], "H108": [10.65, 7.32, 0.34]}}, "gap_in_hse06_ev": 7.47, "gap_in_r2scan_ev": 6.37, "levels": [{"charges": "+1/0", "above_valence_edge_in_hse06_ev": 4.88, "below_conduction_edge_in_hse06_ev": 2.59, "above_valence_edge_in_r2scan_ev": 3.92, "notes_on_hse06": ["Here the spin changes on the atoms beside the H, and hardly on the H itself."]}, {"charges": "0/−1", "above_valence_edge_in_hse06_ev": 5.3, "below_conduction_edge_in_hse06_ev": 2.18, "above_valence_edge_in_r2scan_ev": 4.52, "notes_on_hse06": ["Here the spin changes on the atoms beside the H, and hardly on the H itself."]}], "vertical_levels": [{"from_charge": "0", "to_charge": "+1", "above_valence_edge_in_hse06_ev": 1.68, "below_conduction_edge_in_hse06_ev": 5.8}, {"from_charge": "0", "to_charge": "−1", "above_valence_edge_in_hse06_ev": 7.37, "below_conduction_edge_in_hse06_ev": 0.1}, {"from_charge": "−1", "to_charge": "0", "above_valence_edge_in_hse06_ev": 2.34, "below_conduction_edge_in_hse06_ev": 5.13}], "u_by_charge_in_hse06_ev": {"0": 0.42}, "states_in_hse06": [{"charge": "+1", "unpaired_electrons": 0, "lowest_of_the_charges_tried_at_fermi_levels": "below 4.88 eV", "formation_energy_in_hse06_ev": 1.17, "formation_energy_in_r2scan_ev": 2.19, "correction_included_in_hse06_ev": 0.3, "bonds_of_the_added_H": "Si at 1.47 Å", "other_minima": [{"uncorrected_energy_over_this_in_hse06_ev": 0.31, "unpaired_electrons": 0}], "unpaired_electrons_tried_in_either_method": [0], "starts": {"HSE06": 2, "r²SCAN": 7}, "largest_force_ev_per_angstrom": 0.032, "relaxed_positions_of_atoms_that_moved_over_0.15_angstrom": {"O1": [6.32, 6.86, 9.79], "O8": [8.66, 6.28, 10.95], "O11": [10.66, 7.37, 9.73], "O14": [0.5, 6.1, 1.77], "O18": [7.64, 3.52, 10.42], "O39": [8.54, 2.59, 8.11], "O47": [6.94, 4.8, 8.24], "O66": [9.49, 4.9, 9.01], "Si82": [8.04, 3.88, 8.94], "Si87": [10.45, 7.01, 1.79], "Si89": [10.69, 4.54, 7.81], "Si93": [10.08, 5.99, 10.27], "H108": [10.29, 7.37, 0.38]}}, {"charge": "0", "unpaired_electrons": 1, "carriers": "on or beside the defect", "lowest_of_the_charges_tried_at_fermi_levels": "above 4.88 eV and below 5.30 eV", "formation_energy_in_hse06_ev": 6.05, "formation_energy_in_r2scan_ev": 6.11, "bonds_of_the_added_H": "Si at 1.45 Å", "atoms_with_most_spin": [{"atom": "Si87", "spin": 0.68, "from_the_added_atom_angstrom": 2.6, "bonds": "O at 1.63, O at 1.65, O at 1.66 Å"}], "unpaired_electrons_tried_in_either_method": [1], "starts": {"HSE06": 1, "r²SCAN": 14}, "largest_force_ev_per_angstrom": 0.033, "relaxed_positions_of_atoms_that_moved_over_0.15_angstrom": {"O10": [2.12, 7.82, 0.45], "O13": [9.57, 9.57, 0.68], "O14": [0.46, 6.15, 1.78], "O17": [9.37, 1.95, 11.4], "O18": [7.43, 3.3, 10.28], "O29": [8.0, 3.89, 0.72], "O30": [3.0, 6.03, 2.22], "O37": [9.26, 5.99, 1.96], "Si87": [10.51, 6.76, 2.74], "H108": [10.73, 7.4, 0.21]}}, {"charge": "−1", "unpaired_electrons": 0, "carriers": "on or beside the defect", "lowest_of_the_charges_tried_at_fermi_levels": "above 5.30 eV", "formation_energy_in_hse06_ev": 11.35, "formation_energy_in_r2scan_ev": 10.63, "correction_included_in_hse06_ev": 0.44, "bonds_of_the_added_H": "Si at 1.67, Si at 1.70 Å", "shortest_new_or_shortened_unbridged_contacts_between_the_films_cations": ["Si87–Si93 at 2.33 Å"], "unpaired_electrons_tried_in_either_method": [0, 2], "starts": {"HSE06": 1, "r²SCAN": 24}, "largest_force_ev_per_angstrom": 0.022, "relaxed_positions_of_atoms_that_moved_over_0.15_angstrom": {"O4": [10.37, 8.41, 7.66], "O5": [5.78, 7.77, 3.36], "O7": [0.3, 7.13, 5.53], "O10": [2.01, 7.92, 0.46], "O11": [10.8, 7.77, 10.18], "O14": [0.42, 6.1, 1.66], "O16": [3.15, 0.66, 0.63], "O17": [9.61, 2.28, 11.41], "O18": [7.39, 3.18, 10.36], "O19": [2.28, 5.51, -0.21], "O20": [8.36, 8.31, 9.37], "O21": [4.84, 0.57, 4.93], "O22": [0.82, 10.07, 1.25], "O23": [10.19, 10.2, 9.53], "O24": [11.11, 5.88, 7.73], "O25": [3.83, 11.44, 2.84], "O27": [7.53, 8.52, 5.13], "O28": [10.66, 8.41, 2.45], "O29": [7.86, 3.77, 0.84], "O30": [2.96, 6.07, 2.17], "O31": [3.05, -0.31, 10.12], "O35": [7.35, 8.33, 11.79], "O37": [9.35, 5.78, 2.05], "O38": [7.34, 1.18, 11.97], "O40": [0.85, 11.41, 8.95], "O41": [6.02, 10.34, 3.99], "O42": [2.62, 7.37, 4.37], "O43": [5.52, 11.55, 11.28], "O44": [9.18, 6.69, 6.1], "O45": [10.9, 11.89, 11.33], "O50": [7.8, 9.19, 2.51], "O51": [5.56, 0.53, 1.72], "O54": [12.09, 1.96, 11.06], "O56": [11.47, 3.38, 8.77], "O57": [3.73, 10.36, 5.19], "O59": [1.11, 9.59, 10.76], "O61": [2.57, 7.1, 6.94], "O64": [4.61, 5.56, 4.04], "O65": [2.01, 1.47, 8.58], "O66": [9.19, 4.59, 8.99], "O69": [7.4, 10.76, 0.6], "Si74": [3.98, 0.68, 2.02], "Si75": [6.33, -0.01, 0.4], "Si76": [1.86, 6.42, 1.05], "Si79": [3.93, 11.48, 11.46], "Si82": [7.9, 3.62, 8.9], "Si85": [10.57, 7.08, 6.78], "Si86": [1.19, 2.47, 9.55], "Si87": [10.32, 7.03, 1.52], "Si89": [10.5, 4.44, 8.07], "Si91": [8.11, 9.27, 0.88], "Si92": [9.91, 8.67, 9.18], "Si93": [10.45, 6.6, 11.26], "Si95": [11.46, 10.85, 10.26], "Si98": [10.84, 1.37, 11.88], "Si100": [3.06, 5.94, 3.75], "Si101": [6.81, 8.97, 3.73], "H108": [8.86, 7.8, 1.12]}}], "notes_on_the_results": {"warnings": ["HSE06 often shares a hole between two O in silica, as at five of our six sites of Al there, where spin resonance finds it on one."]}}